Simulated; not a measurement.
{"formula": "Ag2NiF8", "space_group": "P2_1/c", "property": "band gap and magnetic moments under pressure", "method": {"name": "r²SCAN+U (U = 2.4 eV on Ni), from cells of slightly less and more volume with the shape and atoms relaxed, at 0 K", "program": "dft", "known_error": "In our tests of r²SCAN on nine mostly stiff crystals without moments, the gap's dE/d ln V was on average 1.0 eV from the measured one and its dE/dP 7 meV per GPa, though a soft crystal's error per GPa can be many times that, and those tests say nothing of a magnet's slopes."}, "notes": ["The remaining notes are on the crystal's structure and ground state.", "In our tests on five chlorides and bromides, the gap in r²SCAN with a U was up to 1.5 eV too narrow. We have tested no fluoride, whose gap may be several eV too narrow.", "r²SCAN+U can choose the wrong magnetic order, or give one to a crystal that really has none."], "structure": {"cell": {"a": 5.448, "b": 5.162, "c": 10.871, "beta": 108.79}, "sites": [["Ag", "4e", 0.3591, 0.2249, 0.3259], ["Ni", "2a", 0, 0, 0], ["F", "4e", 0.0551, 0.1387, 0.1788], ["F", "4e", 0.1555, 0.1986, 0.4436], ["F", "4e", 0.3332, 0.6902, 0.5295], ["F", "4e", 0.4396, 0.7341, 0.2886]], "relaxed_in": "r²SCAN+U (U = 2.4 eV on Ni)", "starting_structure": "a guess, made by putting other elements into another crystal's structure, and relaxing or resizing it with learned potentials"}, "values": {"gap_slope_with_pressure_meV_per_GPa": -51.5, "gap_slope_with_log_volume_eV": 1.79, "least_direct_gap_slope_with_log_volume_eV": 1.65, "log_moment_slope_with_log_volume": -0.05, "hydrostatic_bulk_modulus_GPa": 34.7}, "ground_state": {"method": "r²SCAN+U", "program": "dft", "energy_above_hull_meV_per_atom": 0, "band_gap_eV": 1.21, "magnetic_order": "antiferromagnetic"}, "notes_on_the_results": {"notes": ["With 2% less and more volume (steps of 0.02 in ln V), and the shape and atoms relaxed, in the same magnetic order, the pressure changes by +0.75 and −0.64 GPa, which is a bulk modulus of 34.7 GPa. Each 1% of volume changes a by 0.23%, b by 0.57% and c by 0.23%, and the angles too.", "The r²SCAN+U gap changes by −36 meV when squeezed and by +35 meV when stretched, so dE/d ln V is 1.79 eV and dE/dP is −51.5 meV per GPa.", "The least direct gap changes by −34 meV when squeezed and by +32 meV when stretched, so its dE/d ln V is 1.65 eV and its dE/dP is −47.4 meV per GPa.", "The integral of the spin density's size, which is 0.19 μB per atom, changes by +0.09% when squeezed and by −0.09% when stretched, so d ln m/d ln V is −0.05."]}, "run_times": {"this_property": ["r²SCAN+U relaxation in a fixed cell, 9 runs (22 atoms, 140 k-points, spin-polarised): from 43 s (3 steps) to 4.2 min (5 steps) on 16 vCPUs, summing to 21 min.", "r²SCAN+U single point with band energies, 3 runs (22 atoms, 140 k-points, bands at 84 k-points, spin-polarised): 67 to 70 s each on 16 vCPUs (Intel Xeon), summing to 3.5 min.", "Together these used 6.5 vCPU-hours."]}}